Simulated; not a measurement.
{"formula": "PtO2", "space_group": "P-3m1", "property": "Seebeck coefficient against doping and temperature", "of": {"carriers": "electrons"}, "method": {"name": "Boltzmann equation at a constant relaxation time, on HSE06's bands with spin–orbit coupling, as our own script fitted them to its levels and r²SCAN's", "program": "The DFT code and BoltzTraP2 26.3.1", "known_error": "In our only tests with gaps over 1 eV in r²SCAN, on three oxides and TiCoSb, whose gaps reach 2.2 eV, it fell short of all 14 measured coefficients, typically by a third."}, "notes": ["BoltzTraP2 interpolated the bands from 434 k-points that symmetry leaves distinct, and misses further points near the edges by about 1 meV.", "Each mass is that of one parabolic band with as many electrons and the same conductivity or Seebeck coefficient.", "The values without an axis are for grains of all orientations side by side.", "While one sign of carrier conducts, the coefficient depends on how the relaxation time changes with energy, and not on its length. The second set of values has scattering in proportion to the density of states, which in doped crystals missed measurements by more, nearly always falling short, and sometimes had the wrong sign.", "Doping only moves the Fermi level in the static crystal's bands, which is crude at 10²¹ per cm³. Phonon drag and polarons are left out, and whether the crystal can be so doped or so heated isn't calculated.", "The remaining notes are on the crystal's structure and ground state.", "A real form can lie above another if it is made at high pressure or temperature. DFT can also misrank two forms, as r²SCAN puts rutile above anatase, and hcp Co above bcc.", "In our tests on compounds of Rh, Ir, Pd, Pt or Au with oxygen or a halogen, the gap in r²SCAN+rVV10 was typically 30 to 50% narrower than HSE06's, which may itself be too wide."], "caution": "Some of these results are doubtful; see the notes after them.", "structure": {"cell": {"a": 3.122, "c": 4.024}, "sites": [["Pt", "1a", 0, 0, 0], ["O", "2d", "1/3", "2/3", 0.2308]], "relaxed_in": "r²SCAN+rVV10", "starting_structure": "a calculated one from the Materials Project"}, "values": {"net_doping_per_cm3": [1e+18, 1e+19, 1e+20, 1e+21], "seebeck_coefficient_microvolt_per_K": {"300 K": [-645, -447, -254, -96], "600 K": [-744, -546, -350, -170], "900 K": [-805, -607, -410, -221]}, "seebeck_coefficient_with_scattering_by_density_of_states_microvolt_per_K": {"300 K": [-588, -391, -201, -53], "600 K": [-678, -480, -284, -106], "900 K": [-733, -534, -337, -150]}, "seebeck_coefficient_by_axis_microvolt_per_K": {"a": {"300 K": [-645, -447, -254, -96], "600 K": [-744, -546, -350, -170], "900 K": [-805, -607, -409, -221]}, "c": {"300 K": [-644, -446, -253, -96], "600 K": [-744, -546, -350, -171], "900 K": [-806, -608, -410, -222]}}, "conductivity_over_relaxation_time_1e18_per_ohm_m_s": {"300 K": [0.03, 0.3, 2.9, 27], "600 K": [0.027, 0.27, 2.6, 25], "900 K": [0.023, 0.23, 2.3, 22]}, "conductivity_over_relaxation_time_by_axis_1e18_per_ohm_m_s": {"a": {"300 K": [0.034, 0.34, 3.4, 31], "600 K": [0.031, 0.31, 3.0, 28], "900 K": [0.027, 0.27, 2.7, 25]}, "c": {"300 K": [0.021, 0.21, 2.0, 19], "600 K": [0.018, 0.18, 1.8, 17], "900 K": [0.016, 0.16, 1.6, 15]}}, "fermi_level_above_the_conduction_band_bottom_eV": {"300 K": [-0.13, -0.07, 0.0, 0.1], "600 K": [-0.32, -0.2, -0.08, 0.07], "900 K": [-0.53, -0.35, -0.17, 0.02]}, "conductivity_mass_in_electron_masses": {"300 K": [0.95, 0.95, 0.96, 1.0], "600 K": [1.1, 1.1, 1.1, 1.1], "900 K": [1.2, 1.2, 1.2, 1.3]}, "seebeck_mass_in_electron_masses": {"300 K": [3.2, 3.2, 3.2, 3.4], "600 K": [3.5, 3.5, 3.5, 3.7], "900 K": [3.7, 3.7, 3.7, 3.8]}, "highest_power_factor_over_relaxation_time_1e10_W_per_m_K2_s": {"300 K": 26, "600 K": 71, "900 K": 110}, "doping_at_that_power_factor_per_cm3": {"300 K": 5e+20, "600 K": 1e+21, "900 K": 1e+21}, "seebeck_coefficient_at_that_power_factor_microvolt_per_K": {"300 K": -130, "600 K": -170, "900 K": -221}, "gap_of_these_bands_eV": 3.03}, "ground_state": {"method": "r²SCAN+rVV10", "program": "dft", "energy_above_hull_meV_per_atom": 69, "magnetic_order": "none"}, "notes_on_the_results": {"notes": ["The bands are r²SCAN's, corrected by a fit to HSE06's own levels at 72 k-points. Near the edges the fit misses a point that is left out of it by about 2 meV, on average.", "The bands have a gap of 3.03 eV, against a gap of 1.72 eV in r²SCAN with spin–orbit coupling.", "Within 0.3 eV of their bottom, the conduction bands have minima at a point near k = (0, 0.35, 0.31) (6 valleys). Here k is in the reciprocal axes of the conventional cell. Valleys with a barrier of under 15 meV between them count as one.", "The highest power factor is sought among the dopings of 10¹⁷ to 10²¹ per cm³ that give the coefficient the carriers' own sign, and leave the Fermi level within 0.5 eV of the gap. At 600 and 900 K it is still rising at one of those limits.", "The remaining notes are on the crystal's structure and ground state.", "The crystal lies 69 meV per atom above another structure of this formula, a measured one (COD 1530633) in space group Pnnm."]}, "run_times": {"this_property": ["r²SCAN single point, 2 runs (3 atoms): 4 s (288 k-points) and 7 s (1,152 k-points) on 4 vCPUs (AMD EPYC).", "r²SCAN single point with band energies, 3 runs (3 atoms, 288 k-points): from 4 s (bands at 30 k-points) to 5 s (bands at 80 k-points) on 4 vCPUs (AMD EPYC), summing to 14 s.", "r²SCAN+SOC single point with band energies, 6 runs (3 atoms, 288 k-points): from 8 s (bands at 17 k-points) to 19 s (bands at 268 k-points) on 4 vCPUs (Intel Xeon), summing to 70 s.", "Gaussian-process model of a hybrid's correction to the bands, 3 runs: 2 s each on 4 vCPUs (AMD EPYC), summing to 6 s.", "HSE06+SOC single point with band energies, 2 runs (3 atoms, 144 k-points, light settings): 15 s (bands at 28 k-points) and 15 s (bands at 20 k-points) on 16 vCPUs (Intel Xeon).", "BoltzTraP2, band interpolation and Boltzmann transport (3 atoms, 4 bands, 434 irreducible k-points): 14 s on 4 vCPUs (AMD EPYC).", "BoltzTraP2, band interpolation and search for valleys (3 atoms, 4 bands, 434 irreducible k-points): 9 s on 4 vCPUs (AMD EPYC).", "Together these used 16 vCPU-minutes."]}}